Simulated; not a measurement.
{"formula": "Lu3HgN", "space_group": "Pm-3m", "property": "Bader charges", "method": {"name": "r²SCAN, with Bader's analysis of the density", "program": "our DFT code", "known_error": "In our tests on over 100 crystals, our DFT code's and VASP's mean charges of an element differed by 0.01 e in the median, and by about 0.3 e at most, in perchlorates, where our DFT code's match a calculation with all the electrons."}, "notes": ["A Bader charge is not an oxidation state: in a salt it's usually smaller, and in an alloy it also counts how the atoms share the space.", "Our own script averages the atoms' charges, and gives any maximum of the density on a bond between two like atoms of a non-metal or metalloid to those atoms.", "Electrons between the atoms, as in an electride, count as an atom's unless the density has a maximum there.", "The values leave out spin–orbit coupling."], "caution": "The crystal's structure or ground state is in some doubt; see the notes after the results.", "values": {"mean_charges_e": {"Lu": 1.56, "Hg": -2.63, "N": -2.04}, "mean_basin_volumes_Å3": {"Lu": 15.7, "Hg": 38.8, "N": 14.0}}, "structure": {"cell": {"a": 4.638}, "sites": [["Lu", "3c", 0, 0.5, 0.5], ["Hg", "1a", 0, 0, 0], ["N", "1b", 0.5, 0.5, 0.5]], "relaxed_in": "r²SCAN", "starting_structure": "a calculated one from the Alexandria database"}, "ground_state": {"method": "r²SCAN", "program": "our DFT code", "energy_above_hull_meV_per_atom": 16, "magnetic_order": "none"}, "notes_on_the_results": {"notes": ["The remaining notes are on the crystal's structure and ground state.", "The crystal lies 16 meV per atom above another structure of this formula, one built by analogy with a form of La₃HgN, in space group I4/mcm.", "The ground state's bands, in r²SCAN, touch or overlap only slightly, and that functional can close a real gap."]}, "run_times": {"this_property": ["Our DFT code, r²SCAN single point with Bader charges (5 atoms, 864 k-points): 11 s on 4 vCPUs (Intel Xeon)."]}}